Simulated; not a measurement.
{"formula": "MgHf2Cu6", "space_group": "P6/mmm", "property": "plasma frequency and Fermi velocity", "method": {"name": "r²SCAN", "program": "The DFT code and BoltzTraP2 26.3.1", "known_error": "In our tests on 28 metals, its plasma frequencies missed the measured ones by 13% in the median and were mostly too high, most of all in the magnets Fe and FeSn, at 1.7 and 2.6 times the measured."}, "notes": ["BoltzTraP2 interpolated the bands from 851 irreducible k-points. The sums over the Fermi surface are at 300 K, without spin–orbit coupling. The plasma frequency is Drude's, unscreened. All electrons are taken to have one mean free path λ, which isn't calculated. Correlations that make electrons heavier are left out."], "values": {"plasma_frequency_eV": 4.78, "rms_fermi_velocity_1e5_m_per_s": 4.78, "resistivity_times_mean_free_path_1e-16_ohm_m2": 11.2, "lowest_plasma_frequency_eV": 4.17, "highest_plasma_frequency_eV": 5.8, "resistivity_times_mean_free_path_along_best_axis_1e-16_ohm_m2": 7.62, "resistivity_times_mean_free_path_along_worst_axis_1e-16_ohm_m2": 14.6}, "structure": {"cell": {"a": 7.313, "c": 2.865}, "sites": [["Mg", "1a", 0, 0, 0], ["Hf", "2c", "1/3", "2/3", 0], ["Cu", "6k", 0.3315, 0, 0.5]], "relaxed_in": "r²SCAN", "starting_structure": "a calculated one from the Alexandria database"}, "ground_state": {"method": "r²SCAN", "program": "dft", "energy_above_hull_meV_per_atom": 103, "magnetic_order": "none"}, "notes_on_the_results": {"notes": ["The plasma frequency is 4.17 eV in the ab plane and 5.80 along c, with a root mean square of 4.78. On their own k-mesh, these sums have 0.56 states per eV and atom at the Fermi level.", "The resistivity times λ is 14.6 × 10⁻¹⁶ Ω m² in the ab plane and 7.62 along c, with a harmonic mean of 11.2."]}, "run_times": {"this_property": ["r²SCAN single point with band energies, 2 runs (9 atoms, 504 k-points): 28 s (bands at 72 k-points) and 56 s (bands at 144 k-points) on 4 vCPUs (Intel Xeon).", "r²SCAN single point with band energies, 5 runs (9 atoms, 504 k-points): from 9 s to 21 s (both of those: bands at 320 k-points) on 16 vCPUs, summing to 73 s.", "BoltzTraP2, band interpolation and Boltzmann transport, 4 runs (9 atoms, 6 bands): from 7 s (72 irreducible k-points) to 12 s (851 irreducible k-points) on 4 vCPUs (AMD EPYC), summing to 33 s.", "Together these used 27 vCPU-minutes."]}}